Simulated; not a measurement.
{"formula": "Ni2VTe2Se", "space_group": "P2_1/m", "property": "band gap", "method": {"name": "HSE06, without phonons or spin–orbit coupling", "program": "dft", "known_error": "In our tests HSE06 left no gap in two magnets that are measured to have one of about 1 eV or more."}, "notes": ["The calculation keeps the crystal's symmetry, so it could miss a gap that needs orbitals or charges to order, or atoms to pair.", "The remaining notes are on the crystal's structure and ground state.", "Without a U, r²SCAN+rVV10 can turn an insulating sulfide or selenide with moments into a metal, as r²SCAN did GaV₄S₈ in our tests, though most such metals had no gap in HSE06 either.", "r²SCAN+rVV10 can give a metal moments that are too large, or that the real one lacks, and can choose the wrong order."], "values": {"band_gap_eV": 0.0}, "structure": {"cell": {"a": 7.339, "b": 3.648, "c": 10.133, "beta": 109.42}, "sites": [["Ni", "2e", 0.0428, 0.25, 0.4359], ["Ni", "2e", 0.5877, 0.25, 0.089], ["V", "2e", 0.2127, 0.25, 0.7025], ["Te", "2e", 0.5889, 0.25, 0.8382], ["Te", "2e", 0.7163, 0.25, 0.493], ["Se", "2e", 0.923, 0.25, 0.1896]], "relaxed_in": "r²SCAN+rVV10", "starting_structure": "a calculated one from the Open Quantum Materials Database"}, "ground_state": {"method": "r²SCAN+rVV10", "program": "dft", "energy_above_hull_meV_per_atom": 66, "band_gap_eV": 0.0, "band_gap_with_spin_orbit_eV": 0.0, "magnetic_order": "antiferromagnetic"}, "run_times": {"this_property": ["HSE06 single point with band energies, 2 runs (24 atoms, 30 k-points, bands at 11 k-points, spin-polarised): 2.3 to 4.4 min each on 32 vCPUs (AMD EPYC).", "PBEsol+U single point, 6 runs (24 atoms, 8 k-points, spin-polarised): 23 to 28 s each on 4 vCPUs (AMD EPYC), summing to 2.5 min.", "PBEsol+U search for the lowest filling of the orbitals (24 atoms, 8 k-points, spin-polarised, light settings): 8.9 min on 16 vCPUs (AMD EPYC).", "Together these used 6.1 vCPU-hours."]}}